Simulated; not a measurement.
{"formula": "CdSnO3", "space_group": "R-3", "property": "refractive index and optical absorption", "method": {"name": "r²SCAN by independent particles, moved to HSE06's gap, without excitons, local fields, phonons or spin–orbit coupling", "program": "dft", "known_error": "In our tests on 54 crystals with direct gaps over 1.2 eV, it missed the refractive index measured below the gap by 3% on average, while Abbe numbers were about a quarter too high, and absorption near the edge was often only half the measured."}, "notes": ["The onsets share the error of HSE06's gap. In our tests on 31 oxides and halides of Zn, Cd, Ga, In, Ge, Sn or Sb, HSE06's gap was nearly always narrower than the measured one, by 0.55 eV on average.", "The remaining notes are on the crystal's structure and ground state.", "The gap of an oxide of Zn, Cd, In or tetravalent Sn in r²SCAN is often half the real one."], "structure": {"cell": {"a": 5.476, "c": 15.021}, "sites": [["Cd", "6c", 0, 0, 0.1343], ["Sn", "6c", 0, 0, 0.3458], ["O", "18f", 0.0202, 0.3847, 0.9235]], "relaxed_in": "r²SCAN", "starting_structure": "a calculated one from the Materials Project"}, "values": {"refractive_index_at_long_wavelengths": 1.99, "electronic_permittivity": 3.97, "refractive_index_at_589_nm": 2.05, "refractive_index_at_589_nm_by_polarisation": {"across c": 2.06, "along c": 2.03}, "birefringence_at_long_wavelengths": 0.031, "birefringence_at_589_nm": 0.028, "abbe_number": 21, "onset_of_direct_absorption_at_1_per_μm_eV": 3.27, "onset_above_band_gap_eV": 0.47, "onset_of_direct_absorption_at_10_per_μm_eV": 3.98, "direct_absorption_at_589_nm_per_μm": 0, "efficiency_of_an_ideal_solar_cell_0.5_μm_thick_by_direct_absorption_percent": 3.0}, "ground_state": {"method": "r²SCAN", "program": "dft", "energy_above_hull_meV_per_atom": 1, "magnetic_order": "none"}, "notes_on_the_results": {"notes": ["Every transition is moved up by 0.97 eV, which makes the least direct gap 2.87 eV, as in HSE06. The band gap in HSE06 is 2.79 eV, and without phonons nothing is absorbed between the two.", "The transition across r²SCAN's least direct gap, at Γ, is forbidden or nearly so: its Kane energy 2|p|²/m is under 0.01 eV. The first transition at that point whose mean Kane energy is 1 eV or more lies 0.43 eV higher.", "Direct absorption that is under 1 per μm, but can still matter in a thick piece, begins at the least direct gap of 2.87 eV.", "The polarisations' onsets lie close together: their spread, from where one reaches 1 per μm to where all do, is 0.08 eV.", "Up to 10 eV, the mean ε₂, smoothed, has peaks of 3.3 at 7.9 eV and 3.9 at 9.5 eV.", "Sunlight (AM1.5G) offers 3.1 mA/cm² above the band gap of 2.79 eV, of which a film 500 nm thick on a mirror, with no reflection at its front, absorbs 1.3 by direct transitions. With only the radiative loss of a perfect absorber with that gap, a film's efficiency would be 3.0%."]}, "run_times": {"this_property": ["HSE06 single point with band energies (10 atoms, 81 k-points, bands at 5 k-points): 16 s on 16 vCPUs (Intel Xeon).", "r²SCAN single point with independent-particle optics, 2 runs (10 atoms, 5×5×5 k-mesh): 8 s (1 k-point for the optics, 15 empty bands) and 10 min (30 empty bands) on 4 vCPUs (AMD EPYC).", "Together these used 45 vCPU-minutes."]}}